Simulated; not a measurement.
{"formula": "UCrC2", "space_group": "Pnma", "property": "orbital make-up of the electronic states", "method": {"name": "r²SCAN, with Löwdin's projections of the states", "program": "our DFT code", "known_error": "In our tests on 61 crystals, our DFT code and VASP agreed within 0.05 eV on a centre and 1 point on a share nine times in ten, but another choice of orbitals often changes a share by 10 to 60% of itself, and typically moves a centre by 0.1 eV, or by 0.3 for an early metal's d and 0.7 for a metal's p."}, "notes": ["Our DFT code projects the states on free atoms' orbitals, made orthogonal by Löwdin's method, and our own script averages over energy, so counts and shares are approximate.", "A shell's centre is the mean energy of the middle 80% of its filled states, over all its element's atoms, and its marks are the means around their 10% and 90% points. Its count includes its share of the bonds, so a formally empty shell has one too.", "Energies are from the Fermi level, and states are counted down to −12 eV, or −17 for U 6d, Cr 3d and C 2p. A shell may have gaps between its marks, so its centre is a mean and needn't be a level. Weight in a distant band can pull a mark far out, and the centre too.", "In reality the 5f states of U are much changed by spin–orbit coupling and by correlation, which are left out, so their figures are only a rough guide.", "Densities of states are of both spins, and are converged to about 5%, except beside narrow peaks and in dips. Those at the Fermi level are averaged over about 0.1 eV, so beside a steep edge they take in its tail.", "The rest of the states lies in shells that aren't named, such as most elements' outer s, or in no orbital, as between the atoms. Most metals' empty p shells aren't projected on, so their neighbours' counts and shares take in part of that weight.", "The d shell of U is wide enough to take in part of the neighbours' states, so its weight in the filled states and at the Fermi level can be too high.", "The remaining notes are on the crystal's structure and ground state.", "r²SCAN puts the magnetic metals Cr, Fe and Co too low in energy beside many of their compounds, so one that has been made can seem unstable, most of all where that element is among its competing phases.", "In our tests against measurement, r²SCAN bound uranium's carbides too weakly, by 0.05 to 0.3 eV per atom, and most where they have least carbon.", "DFT can miss strong correlation in the 5f bands of uranium, so the real states at the Fermi level may be quite different.", "r²SCAN can give a metal moments that are too large, or that the real one lacks, and can choose the wrong order."], "caution": "The crystal's structure or ground state is in some doubt; see the notes after the results.", "values": {"filled_shells": {"U 6d": {"electrons_per_atom": 2.8, "centre_eV": null, "lower_mark_eV": null, "upper_mark_eV": -1.1}, "U 5f": {"electrons_per_atom": 2.7, "centre_eV": -1.52, "lower_mark_eV": -4.5, "upper_mark_eV": -0.2}, "Cr 3d": {"electrons_per_atom": 4.8, "centre_eV": -2.62, "lower_mark_eV": -6.2, "upper_mark_eV": -0.5}, "C 2p": {"electrons_per_atom": 3.0, "centre_eV": -3.35, "lower_mark_eV": -5.2, "upper_mark_eV": -1.4}}, "states_at_the_fermi_level_per_eV_per_atom": 0.42, "mean_states_per_eV_per_atom_in_ranges_from_the_fermi_level": {"−1.5 to 0 eV": 0.7, "−0.3 to 0 eV": 0.73, "0 to 0.3 eV": 0.81, "0 to 1.5 eV": 1.75}, "shares_at_the_fermi_level_percent": {"U 5f": 62, "Cr 3d": 25, "U 6d": 6, "C 2p": 5, "the rest": 2}, "states_at_the_fermi_level_per_eV_per_atom_of_its_element": {"U 6d": 0.11, "U 5f": 1.04, "Cr 3d": 0.42, "C 2p": 0.043}}, "structure": {"cell": {"a": 5.439, "b": 3.218, "c": 10.714}, "sites": [["U", "4c", 0.0806, 0.25, 0.1416], ["Cr", "4c", 0.422, 0.25, 0.9004], ["C", "4c", 0.1621, 0.25, 0.7523], ["C", "4c", 0.233, 0.25, 0.4885]], "relaxed_in": "r²SCAN", "starting_structure": "a calculated one from the Materials Project"}, "ground_state": {"method": "r²SCAN", "program": "our DFT code", "energy_above_hull_meV_per_atom": 15, "magnetic_order": "antiferromagnetic"}, "notes_on_the_results": {"notes": ["Part of U 6d lies far down, among the s bands, which pull its lower mark down to −10.9 eV, and can pull its centre too, which comes out at −4.80 eV, so neither is given as a value.", "Within 1.5 eV of the Fermi level the density of states, per eV and atom and averaged over about 0.1 eV, is highest (2.61) at +0.95 eV. Within 1.5 eV of the Fermi level it is lowest (0.28) at −0.75 eV.", "The remaining notes are on the crystal's structure and ground state.", "Learned potentials relaxed some other structures of this formula and put them higher, and DFT didn't calculate them, so one may still be lower.", "Spin–orbit coupling takes the ground state's density of states at the Fermi level from 0.42 to 0.60 per eV per atom. So large a change may come from a sharp peak, and is then unreliable."]}, "run_times": {"this_property": ["Our DFT code, r²SCAN single point with density of states (16 atoms, 308 k-points, 1,440-point k-mesh for the density of states, spin-polarised): 3.4 min on 16 vCPUs (AMD EPYC)."]}}